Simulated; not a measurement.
{"formula": "PtInS", "space_group": "Pmn2_1", "property": "plasma frequency and Fermi velocity", "method": {"name": "r²SCAN", "program": "The DFT code and BoltzTraP2 26.3.1", "known_error": "In our tests on 28 metals, its plasma frequencies missed the measured ones by 13% in the median and were mostly too high, most of all in the magnets Fe and FeSn, at 1.7 and 2.6 times the measured."}, "notes": ["BoltzTraP2 interpolated the bands from 115 irreducible k-points. The sums over the Fermi surface are at 300 K, without spin–orbit coupling. The plasma frequency is Drude's, unscreened. All electrons are taken to have one mean free path λ, which isn't calculated. Correlations that make electrons heavier are left out."], "structure": {"cell": {"a": 10.73, "b": 5.285, "c": 6.365}, "sites": [["Pt", "2a", 0, 0.2304, 0], ["Pt", "4b", 0.1661, 0.7247, 0.4501], ["In", "2a", 0, 0.3892, 0.6107], ["In", "4b", 0.1602, 0.913, 0.8349], ["S", "2a", 0, 0.9997, 0.3468], ["S", "4b", 0.1754, 0.5313, 0.087]], "relaxed_in": "r²SCAN", "starting_structure": "a calculated one from the Alexandria database"}, "values": {"plasma_frequency_eV": 2.11, "rms_fermi_velocity_1e5_m_per_s": 3.73, "resistivity_times_mean_free_path_1e-16_ohm_m2": 43.0, "lowest_plasma_frequency_eV": 1.72, "highest_plasma_frequency_eV": 2.59, "resistivity_times_mean_free_path_along_best_axis_1e-16_ohm_m2": 30.0, "resistivity_times_mean_free_path_along_worst_axis_1e-16_ohm_m2": 63.9}, "ground_state": {"method": "r²SCAN", "program": "dft", "energy_above_hull_meV_per_atom": 70, "magnetic_order": "none"}, "notes_on_the_results": {"notes": ["The plasma frequency is 2.59 eV along a, 1.92 along b and 1.72 along c, with a root mean square of 2.11. On their own k-mesh, these sums have 0.25 states per eV and atom at the Fermi level.", "The resistivity times λ is 30.0 × 10⁻¹⁶ Ω m² along a, 48.0 along b and 63.9 along c, with a harmonic mean of 43.0."]}, "run_times": {"this_property": ["r²SCAN single point with band energies, 3 runs (18 atoms, 120 k-points): from 13 s (bands at 48 k-points) to 1.9 min (bands at 320 k-points) on 16 vCPUs, summing to 2.6 min.", "BoltzTraP2, band interpolation and Boltzmann transport, 2 runs (18 atoms, 4 bands): 2 s (48 irreducible k-points) and 2 s (115 irreducible k-points) on 4 vCPUs (Intel Xeon).", "Together these used 42 vCPU-minutes."]}}